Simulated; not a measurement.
{"step": "NHNH* → NHN* + H*", "face": "Pt(111)", "about": "Part of a network of reactions for the thermal atomic layer deposition of Pt on itself. The slab was cut from the crystal at rev-vdW-DF2's lattice (a = 3.954 Å), and is 6.8 Å thick, with its lowest 50% of atoms held. In rev-vdW-DF2's tests of this slab with Cl, CO and an adatom, a finer k-mesh than the energies' moved an energy of adsorption by up to 0.02 eV (1.5%), a wider cell (where the site was the same) by 0.03 eV (1.7%), and more held layers by 0.04 eV (2.7%), where the percentages are of those energies' mean size.", "method": "Plane-wave PAW DFT in our DFT code. rev-vdW-DF2 made the structures and vibrations, from starts that learned potentials proposed, and r²SCAN+rVV10, optB88-vdW and RPBE are single points on those structures. optB88-vdW is close kin to rev-vdW-DF2, so their agreement shows little, and RPBE has no dispersion, so it binds large fragments too weakly. A star marks what is adsorbed. Each fragment is alone in its cell on a clean face, where a film that grows is crowded and rough. Energies are electronic, with no zero-point energy unless they say so. The slab is Pt76, with its lowest 38 atoms held, in a cell of 1.29 nm² by 22.5 Å, with a dipole correction. Its k-mesh is 2×2 shifted for structures and 3×3 shifted for energies, which are extrapolated from a Gaussian smearing of 0.2 eV. Each energy had a search for lower electronic states. rev-vdW-DF2's also tested for a magnet, and the other methods have spin only where it found one. Wavenumbers are with the slab held still, so by the reduced mass the stretch of a bond to one of its atoms is too low, by up to about half where that atom is much the lighter. Reactants and products are each at their lowest found, and apart, from runs that aren't among those timed here. Free molecules and solids were relaxed in rev-vdW-DF2 too, in cells and meshes of their own, and each method has one cutoff for them and the slab. Atoms count as bonded within 1.22 times the sum of their covalent radii plus 0.1 Å, and hollows of different stacking aren't told apart.", "search": "The learned potential PET-MAD began 18 scans and 40 guesses with the bonds half made, and refined the lowest, which it also tried at 24 other places. Another learned potential climbed from 32 copies of the lowest tops. DFT tried 3 of the lowest paths, and a lower one may exist. Moves between sites and conformers are taken to be faster than the step. One calculator jumped between all these structures, which is the likely cause of any warning on its trajectory's energy.", "known_errors": ["Against 15 barriers of small molecules on Ru, Rh, Ir and NiAl, derived from measurements (three are those of functionals that match molecular beams, one of them RPBE), the mean absolute error was 0.41 eV (46% of the mean size) in rev-vdW-DF2, 0.50 (55%) in r²SCAN+rVV10, 0.35 (39%) in optB88-vdW and 0.16 (18%) in RPBE. On average rev-vdW-DF2 put the 7 from the gas 0.56 eV (77%) too low, the 5 splittings on the surface 0.29 eV (31%) too low and the 3 recombinations 0.28 eV (22%) too high. In rev-vdW-DF2, 29 differences between them of over 0.2 eV (0.87 on average) were 58% off, and 86% had the right sign. So rev-vdW-DF2 missed our pass mark (0.2 eV and 25%, with differences under 50% off and 85% right in sign). RPBE met it. Trends between faces are barely tested. No measured case had a halogen, a precursor or a large ligand, or was on Mo or a silicide.", "A random 162 steps were searched again on PET-MAD alone, about three times as hard and from another seed. In rev-vdW-DF2 its top was over 0.1 eV lower (about 14% of a typical barrier) in 24, and that much higher in 11. Only 10 of the lower ones were converged saddles that lead to the products, and those were at most 0.5 eV lower.", "As a test of the program alone, VASP made r²SCAN+rVV10 single points on the same structures for 1099 steps of smaller fragments without spin. Its barriers differed from our DFT code's by a mean 0.004 eV (0.6% of their mean size), and by at most 0.03."], "outcome": "The top is a saddle that was converged on DFT's forces, with a negative curvature along its mode. DFT relaxations from its two sides gave the structures before and after it. Those could stop at 0.05 eV/Å, so either may be a shelf and no true minimum.", "top_above_the_reactants_eV": {"rev-vdW-DF2": 0.72, "r²SCAN+rVV10": 0.79, "optB88-vdW": 0.72, "RPBE": 0.65, "range": "0.14 eV, 19% of their mean size (0.07 eV without RPBE)"}, "top_above_the_free_molecule_eV": {"rev-vdW-DF2": -0.9, "r²SCAN+rVV10": -1.19, "optB88-vdW": -0.79, "RPBE": 0.02, "range": "1.21 eV, 167% of their mean size (0.40 eV without RPBE)", "signs": "too near zero to tell"}, "reaction_energy_eV": {"rev-vdW-DF2": -0.21, "r²SCAN+rVV10": -0.23, "optB88-vdW": -0.2, "RPBE": -0.33, "range": "0.13 eV, 54% of their mean size (0.03 eV without RPBE)", "signs": "agree"}, "rates": {"about": "By transition-state theory, at kT/h over the highest in free energy of the top and the two sides, with no tunnelling, diffusion or count of equivalent paths. Where two fragments meet, a constant is per site, and is to be multiplied by both coverages. The adsorbate's atoms vibrate harmonically on a rigid slab, with imaginary modes and those under 50 cm⁻¹ raised to that, which understates the entropy of what is loosely bound.", "°C": [200, 300, 400], "forward": {"rev-vdW-DF2_zero_point_change_to_the_top_eV": -0.17, "rev-vdW-DF2_prefactor_over_the_top_at_300_°C_per_s": "1.0e+13", "log10_rate_constant_per_s": {"rev-vdW-DF2": [7.1, 8.2, 9.0], "r²SCAN+rVV10": [6.4, 7.6, 8.5], "optB88-vdW": [7.1, 8.2, 9.0], "RPBE": [7.8, 8.8, 9.5], "range": [1.4, 1.2, 1.0], "range_without_RPBE": [0.7, 0.6, 0.5]}}, "backward": {"rev-vdW-DF2_zero_point_change_to_the_top_eV": 0.0, "rev-vdW-DF2_prefactor_over_the_top_at_300_°C_per_s": "5.9e+12", "log10_rate_constant_per_s": {"rev-vdW-DF2": [2.9, 4.6, 5.8], "r²SCAN+rVV10": [1.9, 3.9, 5.2], "optB88-vdW": [3.0, 4.7, 5.9], "RPBE": [2.4, 4.2, 5.5], "range": [1.1, 0.8, 0.7], "range_without_RPBE": [1.1, 0.8, 0.7]}}, "from_the_gas": {"about": "Of an ideal gas that is trapped at every collision, and then either leaves or takes this step, on 15 sites a nm².", "collisions_per_site_and_s_at_10_Pa": [15000.0, 13000.0, 12000.0], "log10_chance_per_collision": {"rev-vdW-DF2": [0.0, 0.0, 0.0], "r²SCAN+rVV10": [0.0, 0.0, 0.0], "optB88-vdW": [0.0, 0.0, 0.0], "RPBE": [-3.7, -3.7, -3.7], "range": [3.7, 3.7, 3.7], "range_without_RPBE": [0.0, 0.0, 0.0]}}}, "in_rev-vdW-DF2": {"apart": {"NHNH*": "N to 2 Pt; N to 1 Pt", "H*": "H to 3 Pt", "NHN*": "N to 1 Pt (×2)"}, "along_the_path": {"before": {"eV_against_the_top_on_the_structures_mesh": -0.7, "parting_N1–H2_Å": 1.03, "bonded": "N to 2 Pt; N to 1 Pt"}, "top": {"eV_against_the_top_on_the_structures_mesh": 0.0, "parting_N1–H2_Å": 1.36, "bonded": "N to 1 Pt (×2); H to 1 Pt"}, "after": {"eV_against_the_top_on_the_structures_mesh": -0.84, "parting_N1–H2_Å": 2.98, "bonded": "N to 1 Pt (×2); H to 1 Pt"}}, "at_the_top": {"bonds_to_the_slab_Å": {"N1–Pt(s)": [2.03], "H2–Pt(s)": [1.74], "N3–Pt(s)": [2.02]}, "own_bonds_Å": {"N1–N3": 1.28, "N3–H4": 1.03}, "bader_charge_e": -0.15, "bader_charges_e": {"N1": -0.29, "H2": 0.18, "N3": -0.44, "H4": 0.41}, "work_function_eV": {"clean": 5.95, "with_it": 5.5}, "d_band_centre_of_the_bonded_atoms_when_clean_eV": -2.18, "largest_move_of_a_slab_atom_Å": 0.15, "wavenumbers_cm-1": "1011i 174 271 370 418 497 665 928 1235 1288 1313 3280", "structure_Å": "N1 0.00 0.00 1.82; H2 1.34 0.16 1.62; N3 -0.59 1.14 1.92; H4 -0.21 1.75 2.66; Pt(s) -0.50 -1.00 0.13; Pt(s) 1.89 0.67 0.05; Pt(s) -0.90 1.90 0.08"}}, "notes": ["No barrier was sought between the gas and its adsorbed state."], "run_times": ["a search for a fragment's poses with the learned potential PET-MAD (80 atoms): 99 s on 16 vCPUs (Intel Xeon).", "a search for a step's saddles with the learned potential PET-MAD (80 atoms): 2,081 s on 16 vCPUs (Intel Xeon).", "rev-vdW-DF2 search for a saddle and its ends in our DFT code, with the learned potential PET-MAD choosing the steps, 2 runs (80 atoms): 1,044 to 1,959 s each on 16 vCPUs (Intel Xeon).", "rev-vdW-DF2 relaxation of a slab in our DFT code (76 atoms): 85 s on 16 vCPUs (Intel Xeon).", "rev-vdW-DF2 single point on a slab in our DFT code, with a search for lower electronic states, 3 runs (76 to 80 atoms): 46 to 786 s each on 16 vCPUs (AMD EPYC, Intel Xeon).", "r²SCAN+rVV10 single point on a slab in our DFT code, with a search for lower electronic states, 2 runs (76 to 80 atoms): 189 to 208 s each on 16 vCPUs (AMD EPYC).", "optB88-vdW single point on a slab in our DFT code, with a search for lower electronic states, 2 runs (76 to 80 atoms): 68 to 71 s each on 16 vCPUs (AMD EPYC).", "RPBE single point on a slab in our DFT code, with a search for lower electronic states, 2 runs (76 to 80 atoms): 78 to 97 s each on 16 vCPUs (AMD EPYC, Intel Xeon).", "searches for saddles and their ends with a learned potential, and not DFT (80 atoms): 23 s on one shared H100.", "rev-vdW-DF2 force constants of an adsorbate by finite differences in our DFT code (80 atoms): 629 s on 16 vCPUs (Intel Xeon)."]}